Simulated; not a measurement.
{"formula": "KSb", "space_group": "P2_1/c", "property": "point defect", "of": {"defect": "O on Sb's site", "site": ["Sb", "4e", 0.3207, 0.5995, 0.2869]}, "method": {"name": "HSE06 supercell at one k-point, with the atoms held where r²SCAN+rVV10 left them after a search in PBEsol, and corrected for its size", "program": "VASP 6.6.1, with our DFT code for the band gap and the permittivities, and pydefect 0.10.1 for the correction"}, "notes": ["Charges from +1 to −1 were calculated, in a supercell of 48 atoms whose images lie 10.0 Å apart. There, at one mean-value k-point, away from Γ, VASP relaxed 13 defect structures with PBEsol, and then, with r²SCAN+rVV10, the best at each charge that the defect held. A relaxation stops, often at its first step in the second functional, once it is predicted to gain under 4 meV more in the first or 8 meV in the second, and that gain is counted. One that runs out of steps may have up to 50 meV left. The size correction (after Kumagai and Oba) uses a static permittivity of 8.4 to 12.5 by axis. Of two sites it is on the one that is lowest at a charge of +1, by 0.16 eV in PBEsol. Its other charges were started only there, and on another site its levels may differ.", "Only the nearest neighbours are listed, so longer bonds may be left out.", "The remaining notes are on the crystal's structure and ground state.", "Without spin–orbit coupling, a narrow gap in r²SCAN+rVV10 of a compound of Sb, Te, Hg or Tl can be too wide as well as too narrow."], "caution": "Some of these results are doubtful; see the notes after them.", "values": {"host_band_gap_eV": 1.23, "stable_charges": [1, 0, -1], "transition_levels": [{"charges": "+1/0", "above_valence_band_eV": 0.49, "below_conduction_band_eV": 0.74}, {"charges": "0/-1", "above_valence_band_eV": 0.62, "below_conduction_band_eV": 0.61}]}, "structure": {"cell": {"a": 7.149, "b": 6.932, "c": 13.352, "beta": 115.02}, "sites": [["K", "4e", 0.2205, 0.0992, 0.3313], ["K", "4e", 0.2403, 0.6675, 0.5325], ["Sb", "4e", 0.3175, 0.1677, 0.6217], ["Sb", "4e", 0.3207, 0.5995, 0.2869]], "relaxed_in": "r²SCAN+rVV10", "starting_structure": "a measured one from the Crystallography Open Database"}, "ground_state": {"method": "r²SCAN+rVV10", "program": "our DFT code", "energy_above_hull_meV_per_atom": 0, "magnetic_order": "none"}, "notes_on_the_results": {"notes": ["VASP then ran HSE06 on three of the defect's structures and on the perfect cell, with the atoms held. Those are the states that were stable in r²SCAN or might become so, and the hybrid hasn't tested any other charge. The valence-band top is the perfect cell's highest level, moved by r²SCAN's step from its k-point to the true top, and the gap of 1.2 eV is HSE06's by our DFT code. These values leave out spin–orbit coupling, which narrows the ground state's gap by 0.03 eV.", "As the Fermi level rises through the gap, the defect's charge goes from +1 to 0, then −1. (+1/0) lies 0.49 eV above the valence-band top and 0.74 eV below the conduction-band bottom. (0/−1) lies 0.62 eV above the valence-band top and 0.61 eV below the conduction-band bottom.", "Counting from the valence-band top, the study from r²SCAN+rVV10's energies, in the same gap, has (+1/0) at 0.35 eV; (0/−1) at 0.57 eV.", "At a charge of +1, it has 2 Sb at 2.09 to 2.13 Å, where Sb had 2 Sb at 2.86 Å, and lies 0.9 Å off the site, and one Sb atom has moved 1.3 Å towards the defect's site. At a charge of 0, with one unpaired electron and 76% of the atoms' spin on two Sb, it has 1 Sb at 2.00 Å, where Sb had 2 Sb at 2.86 Å (of which 1 Sb is now 4.36 Å away), and lies 1.4 Å off the site, and one K atom has moved 1.1 Å towards the defect's site. At a charge of −1, it has 1 Sb at 2.00 Å, where Sb had 2 Sb at 2.86 Å (of which 1 Sb is now 4.42 Å away), and lies 1.5 Å off the site, and one K atom has moved 1.2 Å towards the defect's site.", "The charge 0 is stable by only 0.07 eV, which is within this method's error, so it may not be stable at all.", "The remaining notes are on the crystal's structure and ground state.", "Learned potentials relaxed some other structures of this formula and put them higher, and DFT didn't calculate them, so one may still be lower."], "on_the_method": {"known_error": "Twenty donors' levels were 0.13 eV from measured ones on average, but the eight deeper than 0.1 eV were 0.3 off and the worst 1.2."}}, "run_times": {"this_property": ["Our DFT code, r²SCAN single point (16 atoms, 18 k-points): 23 s on 4 vCPUs (Intel Xeon).", "Our DFT code, r²SCAN single point (16 atoms, 72 k-points): 11 s on 16 vCPUs (AMD EPYC).", "Our DFT code, r²SCAN single point with band energies, 3 runs (16 atoms, 48 k-points): from 7 s (bands at 33 k-points) to 18 s (bands at 91 k-points) on 16 vCPUs (AMD EPYC), summing to 34 s.", "Our DFT code, HSE06 single point with band energies (16 atoms, 24 k-points, bands at 4 k-points): 3.6 min on 32 vCPUs (AMD EPYC).", "Our DFT code, r²SCAN single point with band energies (16 atoms, 36 k-points, bands at 4 k-points): 18 s on 4 vCPUs (AMD EPYC).", "Our DFT code, r²SCAN DFPT Γ-point phonons, permittivity and Born charges with their ground state (16 atoms, 48 k-points, further k-points of its own for the field's response): 3.0 min on 16 vCPUs (AMD EPYC).", "pydefect, finite-size charge corrections, 13 runs: 2 to 4 s each on 4 vCPUs (AMD EPYC), summing to 31 s.", "Its runs, timed or not, include those on the perfect crystal, and the semilocal search for the defect's structures."]}}